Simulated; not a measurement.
{"formula": "Y2TiCo2", "space_group": "Immm", "property": "plasma frequency and Fermi velocity", "method": {"name": "r²SCAN", "program": "The DFT code and BoltzTraP2 26.3.1", "known_error": "In our tests on 28 metals, its plasma frequencies missed the measured ones by 13% in the median and were mostly too high, most of all in the magnets Fe and FeSn, at 1.7 and 2.6 times the measured."}, "notes": ["BoltzTraP2 interpolated the bands from 1242 irreducible k-points. The sums over the Fermi surface are at 300 K, without spin–orbit coupling. The plasma frequency is Drude's, unscreened. All electrons are taken to have one mean free path λ, which isn't calculated. Correlations that make electrons heavier are left out.", "These are the figures of the magnetic order that is given, and can change much with that order.", "The remaining notes are on the crystal's structure and ground state.", "r²SCAN puts the magnetic metals Cr, Fe and Co too low in energy beside many of their compounds, so one that has been made can seem unstable, most of all where that element is among its competing phases.", "r²SCAN can give a metal moments that are too large, or that the real one lacks, and can choose the wrong order."], "caution": "The crystal's structure or ground state is in some doubt; see the notes after the results.", "values": {"plasma_frequency_eV": 2.68, "rms_fermi_velocity_1e5_m_per_s": 2.79, "resistivity_times_mean_free_path_1e-16_ohm_m2": 20.8, "lowest_plasma_frequency_eV": 1.66, "highest_plasma_frequency_eV": 3.38, "resistivity_times_mean_free_path_along_best_axis_1e-16_ohm_m2": 13.3, "resistivity_times_mean_free_path_along_worst_axis_1e-16_ohm_m2": 46.2}, "structure": {"cell": {"a": 3.831, "b": 5.532, "c": 9.127}, "sites": [["Y", "4i", 0, 0, 0.2981], ["Ti", "2b", 0, 0.5, 0.5], ["Co", "4g", 0, 0.2837, 0]], "relaxed_in": "r²SCAN", "starting_structure": "a calculated one from the Alexandria database"}, "ground_state": {"method": "r²SCAN", "program": "dft", "energy_above_hull_meV_per_atom": 129, "magnetic_order": "antiferromagnetic", "kind_of_order_is_decided_in_this_method": false}, "notes_on_the_results": {"notes": ["The plasma frequency is 3.38 eV along a, 2.70 along b and 1.66 along c, with a root mean square of 2.68. On their own k-mesh, these sums have 0.68 states per eV and atom at the Fermi level.", "The resistivity times λ is 13.3 × 10⁻¹⁶ Ω m² along a, 20.9 along b and 46.2 along c, with a harmonic mean of 20.8.", "The remaining notes are on the crystal's structure and ground state.", "The magnetic order is undecided, since the lowest states are too close to rank with confidence."]}, "run_times": {"this_property": ["r²SCAN single point with band energies, 9 runs (10 atoms, 480 k-points, spin-polarised): from 21 s (bands at 80 k-points) to 40 s (bands at 468 k-points) on 16 vCPUs (AMD EPYC), summing to 4.2 min.", "BoltzTraP2, band interpolation and Boltzmann transport, 4 runs (10 atoms, 20 bands): from 3 s (80 irreducible k-points) to 14 s (1,242 irreducible k-points) on 4 vCPUs (AMD EPYC), summing to 25 s.", "Together these used 68 vCPU-minutes."]}}